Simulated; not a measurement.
{"series": "Loss of C2H4 from M(MeCp)(C2H4)2 as a neutral molecule, in the gas", "what_changes": "the central atom, M", "about": "These values are gathered from the members' own records, and the series may have further members that aren't given here. A pair of members is compared in the methods that have both. The methods disagree on it if two put it in opposite orders, each by more than any stated margin, and it's otherwise too close to tell if one is within that margin. Signs are counted likewise. A percentage is null where the mean size is within the margin. Agreement between methods doesn't show that they're right.", "quantities": [{"quantity": "the reaction's enthalpy at 298 K, in kJ/mol", "methods_and_checks": ["Single points, in Gaussian bases, on PBE0-D3(BJ) structures, with shared vibrational and spin–orbit terms. CCSD(T) is in a triple-zeta basis, with MP2's correction to quadruple zeta. A member may never have been made. The check that follows covers only the members that are marked as within it. On 25 measured binding enthalpies of neutral ligands (mostly CO on transition metals, and amines and ethers on group 13), ωB97M-V is off by a mean of 13 kJ/mol (12%), and misses the marks that were set beforehand."], "members": [{"member": "Co(MeCp)(C2H4)2", "note": "It's within the check. ωB97M-V's reaction energy is 71 kJ/mol below CCSD(T)'s 132 (both electronic), so the main value is unsure. CCSD(T) is unsure for Co(MeCp)(C2H4)2, whose T1 diagnostic is 0.041. Its own record has more doubts.", "ωB97M-V": 48.4, "PBE0-D3(BJ)": 54.3, "r²SCAN-D4": 107.7, "ωB97M(2)": 237.9, "CCSD(T)": 119.9}, {"member": "Rh(MeCp)(C2H4)2", "ωB97M-V": 156.1, "PBE0-D3(BJ)": 168.9, "r²SCAN-D4": 176.6, "ωB97M(2)": 177.8, "CCSD(T)": 169.8}, {"member": "Ir(MeCp)(C2H4)2", "ωB97M-V": 197.3, "PBE0-D3(BJ)": 206.6, "r²SCAN-D4": 203.8, "ωB97M(2)": 211.3, "CCSD(T)": 199.1}], "agreement": {"margin": 4.0, "all methods": {"on_each_member's_sign": {"agree": 3, "disagree": 0}, "on_each_pair's_order": {"agree": 1, "disagree": 2}}, "PBE0-D3(BJ) against ωB97M-V": {"on_each_member's_sign": {"agree": 3, "disagree": 0}, "on_each_pair's_order": {"agree": 3, "disagree": 0}, "mean_difference": 9.33, "mean_absolute_difference_as_percent_of_the_mean_size": 7.0, "mean_absolute_difference_in_changes_between_members_as_percent_of_their_mean_size": 4.6}, "r²SCAN-D4 against ωB97M-V": {"on_each_member's_sign": {"agree": 3, "disagree": 0}, "on_each_pair's_order": {"agree": 3, "disagree": 0}, "mean_difference": 28.8, "mean_absolute_difference_as_percent_of_the_mean_size": 21.5, "mean_absolute_difference_in_changes_between_members_as_percent_of_their_mean_size": 35.5}, "ωB97M(2) against ωB97M-V": {"on_each_member's_sign": {"agree": 3, "disagree": 0}, "on_each_pair's_order": {"agree": 1, "disagree": 2}, "mean_difference": 75.1, "mean_absolute_difference_as_percent_of_the_mean_size": 56.0, "mean_absolute_difference_in_changes_between_members_as_percent_of_their_mean_size": 117.9}, "CCSD(T) against ωB97M-V": {"on_each_member's_sign": {"agree": 3, "disagree": 0}, "on_each_pair's_order": {"agree": 3, "disagree": 0}, "mean_difference": 29.0, "mean_absolute_difference_as_percent_of_the_mean_size": 21.7, "mean_absolute_difference_in_changes_between_members_as_percent_of_their_mean_size": 46.8}}}]}